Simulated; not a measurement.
{"formula": "BaMg2Ge2", "space_group": "I4/mmm", "property": "dilute substitutional solute", "of": {"solute": "Ca"}, "method": {"name": "r²SCAN supercell, relaxed in a fixed cell and corrected for its strain", "program": "dft", "known_error": "In pure non-magnetic metals, plain r²SCAN missed 22 measured heats of solution by 0.13 eV on average and up to 0.5, 32 changes of volume by 0.6 Å³ and up to 3.8, with transition metals' the worst, and 18 bindings with a vacancy by 0.07 eV and up to 0.2, and all three heats at saturation were 0.3 to 0.7 eV too high; no compound was checked."}, "notes": ["One atom of Ca took the place of one of Ba or Mg or Ge in a supercell of 50 atoms that repeats every 10.4 Å, and the atoms were relaxed in the fixed cell. Each of three unlike sites was calculated."], "structure": {"cell": {"a": 4.666, "c": 11.353}, "sites": [["Ba", "2a", 0, 0, 0], ["Mg", "4d", 0, 0.5, 0.25], ["Ge", "4e", 0, 0, 0.3839]], "relaxed_in": "r²SCAN", "starting_structure": "a measured one from the Crystallography Open Database"}, "values": {"replaces": "Ba", "heat_of_solution_from_its_element_eV": -0.86, "chemical_potential_of_the_replaced_atom_for_that_heat_from_its_element_eV": -1.46, "heat_of_solution_at_saturation_eV": 0.46, "change_of_volume_Å3_per_solute_atom": -12.1}, "ground_state": {"method": "r²SCAN", "program": "dft", "energy_above_hull_meV_per_atom": 0, "magnetic_order": "none"}, "notes_on_the_results": {"notes": ["Its heat of solution on Ba is −0.86 eV, counted from fcc Ca (space group Fm-3m), so dissolving it gives off heat. That is for the growth of the host that favours the solute most, with a chemical potential, counted from the element at 0 K, of −1.46 eV for Ba, in equilibrium with solid BaMg₄Ge₃ from the Materials Project and solid BaGe₂ from the Materials Project. The heat would be −0.41 eV on Mg and 2.11 eV on Ge, in the growth that favours each. So those differences needn't be site preferences. The Ca prefers the site of Ba to that of Mg by 0.45 eV where the host is grown poorest in Ba, the site of Ba to that of Mg by 0.07 eV where it is poorest in Mg, and the site of Ba to that of Mg by 0.26 eV where it is poorest in Ge. At saturation the heat on Ba is 0.46 eV, with chemical potentials, counted from the elements at 0 K, of −1.32 eV for Ca and −1.46 eV for Ba, in equilibrium with solid BaMg₄Ge₃ from the Materials Project, solid BaGe₂ from the Materials Project and solid CaMgGe from the Materials Project. The higher the heat at saturation, the less dissolves.", "With the Ca on Ba, relaxing moves the nearest atoms: 8 Ge by 0.04 Å inwards; 8 Mg by 0.03 Å inwards. The Ca stays on the site, and as nearest neighbours has 8 Ge at 3.51 Å and 8 Mg at 3.64 Å. By the cell's stress and the host's bulk modulus, each atom of Ca would shrink the crystal by 12.1 Å³, or 49% of a mean atom's volume. For the fixed cell's strain, 0.01 eV has been taken off its energy there. This state has no moments, and no run started with one on the solute.", "On Mg the Ca would change the volume by +15.1 Å³, and has 4 Ge at 2.88 Å and 4 Mg at 3.34 Å. On Ge it would change the volume by +28.5 Å³, and has 1 Ge at 2.72 Å and 4 Mg at 3.15 to 3.19 Å.", "No site between the atoms was calculated. Each cell was relaxed again after the Ca had been pushed 0.3 Å off its place, so that no symmetry could hold it. That gained no more than 0.02 eV. A lower form may still have been missed. Zero-point motion and the entropy of vibrations are left out."]}, "run_times": {"this_property": ["Choice of a supercell: 3 s on 16 vCPUs (AMD EPYC).", "r²SCAN single point, 6 runs: from 25 s (5 atoms, 1,500 k-points) to 4.0 min (50 atoms, 150 k-points) on 16 vCPUs (AMD EPYC), summing to 12 min.", "r²SCAN relaxation in a fixed cell, 9 runs (50 atoms, 18 k-points): from 30 s (4 steps) to 72 s (6 steps) on 16 vCPUs (AMD EPYC), summing to 7.8 min.", "Together these used 5.3 vCPU-hours.", "Its runs, timed or not, include those on the perfect crystal, but not any shared ones behind its elements' energies and its competing phases."]}}